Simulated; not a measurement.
{"formula": "Mg3Pt12Sb", "space_group": "P4/mmm", "property": "orbital make-up of the electronic states", "method": {"name": "r²SCAN, with Löwdin's projections of the states", "program": "our DFT code", "known_error": "In our tests on 61 crystals, our DFT code and VASP agreed within 0.05 eV on a centre and 1 point on a share nine times in ten, but another choice of orbitals often changes a share by 10 to 60% of itself, and typically moves a centre by 0.1 eV, or by 0.3 for an early metal's d and 0.7 for a metal's p."}, "notes": ["Our DFT code projects the states on free atoms' orbitals, made orthogonal by Löwdin's method, and our own script averages over energy, so counts and shares are approximate.", "A shell's centre is the mean energy of the middle 80% of its filled states, over all its element's atoms, and its marks are the means around their 10% and 90% points. Its count includes its share of the bonds, so a formally empty shell has one too.", "Energies are from the Fermi level, and states are counted down to −12 eV, or −17 for Sb 5s and Sb 5p. A shell may have gaps between its marks, so its centre is a mean and needn't be a level. Weight in a distant band can pull a mark far out, and the centre too.", "Densities of states are of both spins, and are converged to about 5%, except beside narrow peaks and in dips. Those at the Fermi level are averaged over about 0.1 eV, so beside a steep edge they take in its tail.", "The rest of the states lies in shells that aren't named, such as most elements' outer s, or in no orbital, as between the atoms. Most metals' empty p shells aren't projected on, so their neighbours' counts and shares take in part of that weight.", "These states are calculated without spin–orbit coupling, which would split Pt 5d and Sb 5p."], "values": {"filled_shells": {"Pt 5d": {"electrons_per_atom": 9.1, "centre_eV": -3.34, "lower_mark_eV": -5.7, "upper_mark_eV": -1.1}, "Sb 5s": {"electrons_per_atom": 1.7, "centre_eV": -9.96, "lower_mark_eV": -12.5, "upper_mark_eV": -1.4}, "Sb 5p": {"electrons_per_atom": 3.0, "centre_eV": -5.79, "lower_mark_eV": -8.0, "upper_mark_eV": -1.8}}, "states_at_the_fermi_level_per_eV_per_atom": 0.74, "mean_states_per_eV_per_atom_in_ranges_from_the_fermi_level": {"−1.5 to 0 eV": 0.82, "−0.3 to 0 eV": 0.77, "0 to 0.3 eV": 0.61, "0 to 1.5 eV": 0.37}, "shares_at_the_fermi_level_percent": {"Pt 5d": 81, "Sb 5p": 1, "the rest": 17}, "states_at_the_fermi_level_per_eV_per_atom_of_its_element": {"Pt 5d": 0.8, "Sb 5s": 0.026, "Sb 5p": 0.15}}, "structure": {"cell": {"a": 3.945, "c": 15.935}, "sites": [["Mg", "1a", 0, 0, 0], ["Mg", "2g", 0, 0, 0.2439], ["Pt", "1c", 0.5, 0.5, 0], ["Pt", "1d", 0.5, 0.5, 0.5], ["Pt", "2h", 0.5, 0.5, 0.2458], ["Pt", "4i", 0, 0.5, 0.1225], ["Pt", "4i", 0, 0.5, 0.3682], ["Sb", "1b", 0, 0, 0.5]], "relaxed_in": "r²SCAN", "starting_structure": "a calculated one from the Alexandria database"}, "ground_state": {"method": "r²SCAN", "program": "our DFT code", "energy_above_hull_meV_per_atom": 20, "magnetic_order": "none"}, "notes_on_the_results": {"notes": ["Within 1.5 eV of the Fermi level the density of states, per eV and atom and averaged over about 0.1 eV, is highest (1.70) at the lower end of that range. Within 1.5 eV of the Fermi level it is lowest (0.18) at +0.75 eV."]}, "run_times": {"this_property": ["Our DFT code, r²SCAN single point with density of states (16 atoms, 243 k-points, 1,445-point k-mesh for the density of states): 32 s on 16 vCPUs (AMD EPYC)."]}}